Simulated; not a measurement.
{"formula": "CaSnWO6", "space_group": "P-31c", "property": "electric field gradients and quadrupole couplings", "method": {"name": "r²SCAN", "program": "dft", "known_error": "In our tests on 74 crystals, 83 quadrupole couplings of various elements lay typically 10% from the measured ones, and within 25% four times in five, though small ones can be far off."}, "notes": ["The gradients are for atoms at rest. Vzz is the tensor's principal value of largest size. A coupling is the size of eQVzz/h, for the isotope's tabulated quadrupole moment Q (Stone, IAEA, INDC(NDS)-0833, 2021).", "Spin–orbit coupling is left out, which can move the gradients at and beside Sn and W. In our tests it moved some heavy elements' by next to nothing, and Bi's in Bi₂Se₃ by over half.", "We haven't compared a gradient at W with measurement, so the known error doesn't cover it.", "The remaining notes are on the crystal's structure and ground state.", "In a wide-gap oxide of Ti, V, Nb, Ta, Mo or W, the gap in r²SCAN is typically 0 to 15% below the measured edge of absorption, by our tests."], "structure": {"cell": {"a": 5.296, "c": 9.887}, "sites": [["Ca", "2b", 0, 0, 0], ["Sn", "2c", "1/3", "2/3", 0.25], ["W", "2d", "2/3", "1/3", 0.25], ["O", "12i", 0.0189, 0.3803, 0.6408]], "relaxed_in": "r²SCAN", "starting_structure": "a calculated one from the Alexandria database"}, "values": {"sites": {"Ca": {"Vzz_1e21_V_per_m2": 0.23, "asymmetry": 0.0, "isotope": "43Ca", "quadrupole_coupling_size_MHz": 0.226, "highest_NQR_line_MHz": 0.048}, "Sn": {"Vzz_1e21_V_per_m2": 3.2, "asymmetry": 0.0}, "W": {"Vzz_1e21_V_per_m2": 8.29, "asymmetry": 0.0}, "O": {"Vzz_1e21_V_per_m2": 3.28, "asymmetry": 0.72, "Vzz_axis": "at 59° to its shortest bond (to W)", "isotope": "17O", "quadrupole_coupling_size_MHz": 2.03, "highest_NQR_line_MHz": 0.563}}}, "ground_state": {"method": "r²SCAN", "program": "dft", "energy_above_hull_meV_per_atom": 135, "magnetic_order": "none"}, "notes_on_the_results": {"notes": ["By Löwdin's projections, O's p orbital along the axis of Vzz holds 1.61 electrons, and the two across it 1.69 each on average. These counts move charge from anions to cations, so they compare only between sites with like neighbours, and to about 0.03 electron. In our tests an imbalance of under 0.2 electron followed the gradient poorly."]}, "run_times": {"this_property": ["r²SCAN single point with electric field gradients (18 atoms, 196 k-points): 15 s on 4 vCPUs (AMD EPYC).", "r²SCAN single point (18 atoms, 196 k-points): 20 s on 4 vCPUs (AMD EPYC).", "Together these used 2.3 vCPU-minutes."]}}